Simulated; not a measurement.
{"formula": "Zr4Rh2N", "space_group": "Fd-3m", "property": "orbital make-up of the electronic states", "method": {"name": "r²SCAN, with Löwdin's projections of the states", "program": "our DFT code", "known_error": "In our tests on 61 crystals, our DFT code and VASP agreed within 0.05 eV on a centre and 1 point on a share nine times in ten, but another choice of orbitals often changes a share by 10 to 60% of itself, and typically moves a centre by 0.1 eV, or by 0.3 for an early metal's d and 0.7 for a metal's p."}, "notes": ["Our DFT code projects the states on free atoms' orbitals, made orthogonal by Löwdin's method, and our own script averages over energy, so counts and shares are approximate.", "A shell's centre is the mean energy of the middle 80% of its filled states, over all its element's atoms, and its marks are the means around their 10% and 90% points. Its count includes its share of the bonds, so a formally empty shell has one too.", "What a shell has below the lowest energy that is counted, as in the 2s bands of N, O and F, is left out, so its count can be short.", "Energies are from the Fermi level, and states are counted down to −12 eV. A shell may have gaps between its marks, so its centre is a mean and needn't be a level. Weight in a distant band can pull a mark far out, and the centre too.", "Densities of states are of both spins, and are converged to about 5%, except beside narrow peaks and in dips. Those at the Fermi level are averaged over about 0.1 eV, so beside a steep edge they take in its tail.", "The rest of the states lies in shells that aren't named, such as most elements' outer s, or in no orbital, as between the atoms. Most metals' empty p shells aren't projected on, so their neighbours' counts and shares take in part of that weight."], "values": {"filled_shells": {"Zr 4d": {"electrons_per_atom": 2.8, "centre_eV": -2.48, "lower_mark_eV": -4.8, "upper_mark_eV": -0.4}, "Rh 4d": {"electrons_per_atom": 8.3, "centre_eV": -2.93, "lower_mark_eV": -4.0, "upper_mark_eV": -1.6}, "N 2p": {"electrons_per_atom": 4.1, "centre_eV": -4.69, "lower_mark_eV": -5.8, "upper_mark_eV": -2.9}}, "states_at_the_fermi_level_per_eV_per_atom": 0.88, "mean_states_per_eV_per_atom_in_ranges_from_the_fermi_level": {"−1.5 to 0 eV": 0.59, "−0.3 to 0 eV": 0.71, "0 to 0.3 eV": 0.81, "0 to 1.5 eV": 0.79}, "shares_at_the_fermi_level_percent": {"Zr 4d": 64, "Rh 4d": 19, "N 2p": 1, "the rest": 16}, "states_at_the_fermi_level_per_eV_per_atom_of_its_element": {"Zr 4d": 0.98, "Rh 4d": 0.59, "N 2p": 0.07}}, "structure": {"origin_choice": 2, "cell": {"a": 12.393}, "sites": [["Zr", "16c", 0, 0, 0], ["Zr", "48f", 0.4421, 0.125, 0.125], ["Rh", "32e", 0.2163, 0.2163, 0.2163], ["N", "16d", 0.5, 0.5, 0.5]], "relaxed_in": "r²SCAN", "starting_structure": "a calculated one from the Materials Project"}, "ground_state": {"method": "r²SCAN", "program": "our DFT code", "energy_above_hull_meV_per_atom": 0, "magnetic_order": "none"}, "notes_on_the_results": {"notes": ["Within 1.5 eV of the Fermi level the density of states, per eV and atom and averaged over about 0.1 eV, is highest (1.37) at +0.90 eV. It stays above half of that from +0.58 to +1.13 eV. Within 1.5 eV of the Fermi level it is lowest (0.35) at +0.40 eV."]}, "run_times": {"this_property": ["Our DFT code, r²SCAN single point with density of states (28 atoms, 5×5×5 k-mesh, 9×9×9 k-mesh for the density of states): 43 s on 16 vCPUs (AMD EPYC)."]}}